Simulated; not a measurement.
{"formula": "Li2MnSnS4", "space_group": "Pc", "property": "magnetic ordering temperature, exchange couplings and magnons", "method": {"name": "r²SCAN fit to collinear orders' energies, with a classical Monte Carlo", "program": "The DFT code and UppASD 6.0.2", "known_error": "On insulators in our tests, it came within a quarter of the measured ordering temperature for 8 of 17, and was mostly too high."}, "notes": ["The couplings are from the energies of collinear orders, with the relaxed crystal held. 21 runs were made, in cells of up to 32 atoms. The k-meshes have 16 to 36 points.", "The magnons are from linear spin-wave theory without anisotropy.", "The Curie–Weiss temperature is much rougher than an ordering temperature, and can have the wrong sign where couplings compete.", "A coupling's neighbours are the number of such pairs that an atom of its first site has, on average.", "With the same couplings, quantum spins S would have mean-field and Curie–Weiss temperatures (S + 1)/S times as large as these classical ones.", "For Cr, Mn, Fe and Ni, r²SCAN's couplings are about 1.2 to 2.2 times too strong (judging by Alaei et al., arXiv:2504.15764). Classical spins order too low, which partly hides that in the temperature.", "The values leave out spin–orbit coupling.", "The remaining notes are on the crystal's structure and ground state.", "r²SCAN can choose the wrong magnetic order, or give one to a crystal that really has none."], "caution": "The crystal's structure or ground state is in some doubt; see the notes after the results.", "values": {"neel_temperature_K": 16, "mean_field_temperature_K": 21, "curie_weiss_temperature_K": -28, "model_keeps_the_order": true, "magnon_bandwidth_meV": 2.4, "fastest_magnon_speed_km_per_s": 1.5, "slowest_magnon_speed_km_per_s": 1.2, "mean_spins_with_what_they_induce_μB": {"Mn": 5.0}, "chief_couplings": [{"pair": "Mn–Mn", "distance_Å": 5.65, "neighbours": 2, "spins": "opposed", "J_meV": -0.67}, {"pair": "Mn–Mn", "distance_Å": 5.65, "neighbours": 2, "spins": "parallel", "J_meV": -0.07}, {"pair": "Mn–Mn", "distance_Å": 6.45, "neighbours": 2, "spins": "opposed", "J_meV": -0.86}, {"pair": "Mn–Mn", "distance_Å": 6.84, "neighbours": 4, "spins": "opposed", "J_meV": -0.73}, {"pair": "Mn–Mn", "distance_Å": 6.84, "neighbours": 2, "spins": "parallel", "J_meV": -0.36}, {"pair": "Mn–Mn", "distance_Å": 8.01, "neighbours": 2, "spins": "opposed", "J_meV": -0.24}, {"pair": "Mn–Mn", "distance_Å": 9.41, "neighbours": 2, "spins": "parallel", "J_meV": -0.03}]}, "structure": {"cell": {"a": 6.451, "b": 6.847, "c": 10.274, "beta": 128.74}, "sites": [["Li", "2a", 0, 0.1607, 0], ["Li", "2a", 0.2514, 0.332, 0.7531], ["Mn", "2a", 0.7458, 0.3294, 0.2491], ["Sn", "2a", 0.4971, 0.1702, 0.5012], ["S", "2a", 0.1221, 0.1771, 0.4997], ["S", "2a", 0.3752, 0.3303, 0.2537], ["S", "2a", 0.6216, 0.1611, 1.0027], ["S", "2a", 0.8648, 0.3363, 0.7467]], "relaxed_in": "r²SCAN", "starting_structure": "a calculated one from the Materials Project"}, "ground_state": {"method": "r²SCAN", "program": "dft", "energy_above_hull_meV_per_atom": 0, "magnetic_order": "antiferromagnetic"}, "notes_on_the_results": {"notes": ["They are fitted to E = −Σ J e·e over pairs of unit vectors, so a positive J favours parallel spins. There are 8 couplings, out to 9.4 Å, which take in those of longer bonds. The fit misses the energies by 0.01 meV per spin, where those energies span 6.4 meV per spin.", "All of one atom's couplings add up to: Mn +5.51 meV. In such a sum each counts as positive where it favours this order. In the model, parallel spins lie 6.4 meV per spin above this order, with the structure held.", "In the model this order is stable against every small turn, so no spiral, canting or other order lies lower.", "The remaining notes are on the crystal's structure and ground state.", "Without a U, the gap in r²SCAN of a compound with moments on an open d shell can be several times too narrow."]}, "run_times": {"this_property": ["r²SCAN single point, 20 runs (spin-polarised): from 12 s (16 atoms, 36 k-points) to 32 s (32 atoms, 18 k-points) on 16 vCPUs (AMD EPYC), summing to 5.8 min.", "r²SCAN single point (16 atoms, 36 k-points, spin-polarised): 23 s on 4 vCPUs (AMD EPYC).", "UppASD, classical Heisenberg Monte Carlo temperature scan with the model's ground state and spin waves (4 spins and 32 couplings per cell, supercells of some thousands of spins): 25 s on 16 vCPUs (AMD EPYC).", "Together these used 1.7 vCPU-hours."]}}